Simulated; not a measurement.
{"formula": "MgNi14Ir", "space_group": "Amm2", "property": "magnetic ground state among collinear orders", "method": {"name": "r²SCAN", "program": "dft", "known_error": "On metals of V to Ni other than oxides and halides in our tests, it told rightly whether a magnet has a net moment or is an antiferromagnet in 82 of 96, made strong magnets' net moments 14% too large on average, and gave moments to 13 of 22 that have no magnetic order. Its competing phases and elements may have used any of our builds. Put on one zero, their energies agreed within 0.13 meV per atom in nine of ten, but about one magnetic run in fifty ended in another state."}, "notes": ["The moments are spins alone, and a site's is that within a sphere whose radius is about 0.4 of its atom's shortest bond.", "A label such as Ni1 counts that element's sites, in the structure's order.", "The values with spin–orbit coupling rest on a further run, with no atom moved and the spins started along c. All the others leave it out.", "Moments that are too large can reverse the polarisation's sign, as they do in iron.", "In our tests r²SCAN made most magnetic metals' net moments too large, a few by over half. A weak moment can be several times too large, and even a large one may not be real."], "caution": "Some of these results are doubtful; see the notes after them.", "values": {"magnetic_order": "ferromagnetic", "kind_of_order_is_decided_in_this_method": true, "net_moment_μB_per_formula_unit": 9.98, "magnetisation_T": 0.65, "site_moments_μB": {"Mg": -0.04, "Ni1": 0.72, "Ni2": 0.81, "Ni3": 0.76, "Ni4": 0.8, "Ni5": 0.64, "Ni6": 0.82, "Ni7": 0.74, "Ir": 0.46}, "spin_polarisation_at_fermi_level_percent": -68, "with_spin_orbit": {"sizes_of_spin_moments_μB": {"Ni": {"from": 0.64, "to": 0.82}, "Ir": 0.46}, "net_spin_moment_μB_per_formula_unit": 10.06}, "without_it_on_the_same_k_points": {"sizes_of_spin_moments_μB": {"Ni": {"from": 0.65, "to": 0.82}, "Ir": 0.49}, "net_spin_moment_μB_per_formula_unit": 10.19}, "list_of_orders": [{"order": "parallel spins", "energy_meV_per_magnetic_atom": 0}, {"order": "no moments", "energy_meV_per_magnetic_atom": 86}]}, "structure": {"cell": {"a": 8.175, "b": 5.018, "c": 8.669}, "sites": [["Mg", "2a", 0, 0, 0], ["Ni", "2b", 0.5, 0, 0.1671], ["Ni", "2b", 0.5, 0, 0.666], ["Ni", "4c", 0.251, 0, 0.332], ["Ni", "4c", 0.257, 0, 0.832], ["Ni", "4d", 0, 0.2498, 0.2497], ["Ni", "4e", 0.5, 0.2478, 0.415], ["Ni", "8f", 0.2578, 0.2489, 0.5844], ["Ir", "2a", 0, 0, 0.4998]], "relaxed_in": "r²SCAN", "starting_structure": "a calculated one from the Alexandria database"}, "ground_state": {"method": "r²SCAN", "program": "dft", "energy_above_hull_meV_per_atom": 71}, "notes_on_the_results": {"notes": ["By their coarse meshes of k-points, the list's energies can be several meV off.", "The polarisation is averaged over about 0.1 eV, and is negative since it favours the minority spin.", "This is the lowest state found from 13 collinear starts. The list's distances and energies, per Ni or Ir atom, are from rougher runs with fewer k-points, on the structure relaxed from parallel spins. With the two compared states relaxed and with the full k-points, the best other state lies 82 meV per Ni or Ir atom higher."]}}